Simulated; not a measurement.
{"formula": "Sr3CoPtO6", "space_group": "C2/c", "property": "phonon spectrum", "method": {"name": "harmonic phonons by finite displacements in r²SCAN+U", "program": "Our DFT code for the forces and phonopy 4.13 for the interpolation, with our own scripts for the force constants and sums", "known_error": "In our tests of r²SCAN, 11 of 136 crystals with a measured structure had an imaginary mode, and in 7 crystals whose lowest mode was at 20i to 73i cm⁻¹, VASP's lay within 9 cm⁻¹ of it."}, "notes": ["The force constants are from frozen waves at 6 distinct wavevectors, on a superlattice that is at least 13 Å across.", "The LO–TO splitting is from Born charges and ε∞ found by perturbation theory in our DFT code with PBEsol+U, on the crystal as relaxed in PBEsol+U, with a U of 3.32 eV on Co, so the longitudinal modes and the highest frequency are less sure than the rest.", "The zone's boundary is listed only where a wave doubles the cell.", "The dispersion's lines are in the reciprocal axes of the conventional cell, and run from Γ up to the wave that doubles the primitive cell. A point with * is interpolated, which is least sure for the lowest branches, and can make a real mode imaginary. At ζ = 0 the longitudinal modes have their shift for that direction.", "A negative frequency is an imaginary one.", "Wavevectors q are in the reciprocal axes of the conventional cell.", "The values leave out spin–orbit coupling.", "The remaining notes are on the crystal's structure and ground state.", "In our tests on oxides, the gap in r²SCAN with a U missed measured ones by 0.5 eV on average, and was about as often too wide as too narrow.", "r²SCAN+U can choose the wrong magnetic order, or give one to a crystal that really has none.", "With a U, an order of the d orbitals can distort a crystal far more than it really does."], "caution": "Some of these results are doubtful; see the notes after them.", "structure": {"cell": {"a": 9.334, "b": 9.603, "c": 6.679, "beta": 92.2}, "sites": [["Sr", "4e", 0, 0.1129, 0.25], ["Sr", "8f", 0.1836, 0.4312, 0.3859], ["Co", "4e", 0, 0.746, 0.25], ["Pt", "4c", 0.25, 0.25, 0], ["O", "8f", 0.0589, 0.3453, 0.0355], ["O", "8f", 0.1269, 0.0873, 0.9058], ["O", "8f", 0.2234, 0.3158, 0.7131]], "relaxed_in": "r²SCAN+U (U = 2.3 eV on Co)", "starting_structure": "a calculated one from the Materials Cloud three-dimensional crystals database, as copied in the data set Massive Atomic Diversity"}, "values": {"has_imaginary_modes": true, "most_imaginary_frequency_cm-1": -94, "most_imaginary_at": "q = (1, 0, 0)", "highest_frequency_cm-1": 641, "optical_frequencies_at_gamma_cm-1": [-68, -51, 117, 118, 118, 119, 121, 123, 125, 127, 128, 129, 135, 147, 159, 159, 161, 169, 169, 172, 175, 183, 184, 189, 192, 197, 199, 209, 216, 226, 234, 244, 271, 275, 278, 298, 307, 311, 314, 331, 334, 334, 363, 364, 369, 370, 371, 382, 384, 425, 469, 533, 535, 537, 567, 572, 573, 604, 604, 619, 619, 628, 636], "frequencies_at_zone_boundary_cm-1": {"q = (1, 0, 0)": [-94, -76, 79, 87, 92, 95, 98, 112, 115, 118, 125, 126, 131, 131, 143, 144, 148, 149, 152, 158, 168, 170, 171, 172, 175, 175, 184, 192, 197, 201, 206, 213, 215, 240, 249, 261, 277, 290, 298, 308, 314, 322, 328, 338, 351, 353, 375, 381, 383, 385, 386, 388, 430, 451, 538, 544, 561, 574, 595, 597, 607, 620, 620, 623, 628, 641], "q = (1/2, 1/2, 0)": [-74, -52, 70, 72, 81, 82, 111, 111, 120, 121, 129, 130, 133, 135, 140, 140, 141, 144, 149, 150, 165, 167, 175, 177, 183, 184, 186, 191, 200, 204, 207, 211, 217, 219, 271, 272, 287, 289, 298, 307, 310, 316, 334, 338, 353, 353, 359, 360, 383, 384, 387, 389, 447, 448, 549, 553, 553, 554, 587, 589, 611, 614, 626, 627, 633, 634], "q = (1/2, 1/2, 1/2)": [-63, 15, 77, 85, 91, 96, 97, 110, 114, 117, 117, 131, 132, 137, 142, 146, 150, 152, 153, 160, 161, 164, 169, 171, 175, 176, 185, 189, 198, 200, 209, 214, 219, 236, 241, 266, 278, 281, 304, 307, 313, 324, 330, 338, 350, 353, 375, 380, 383, 386, 388, 388, 429, 450, 536, 544, 559, 576, 594, 600, 611, 617, 620, 623, 630, 640], "q = (1, 0, 1/2)": [-62, -62, 106, 106, 111, 111, 114, 114, 118, 118, 121, 121, 127, 127, 131, 131, 145, 145, 162, 162, 164, 164, 170, 170, 174, 174, 182, 182, 193, 193, 200, 200, 203, 203, 269, 269, 300, 300, 306, 306, 308, 308, 346, 346, 348, 348, 368, 368, 380, 380, 382, 382, 442, 442, 572, 572, 575, 575, 585, 585, 614, 614, 616, 616, 636, 636], "q = (0, 0, 1/2)": [18, 18, 72, 72, 83, 83, 111, 111, 121, 121, 128, 128, 137, 137, 138, 138, 144, 144, 149, 149, 166, 166, 173, 173, 181, 181, 187, 187, 198, 198, 214, 214, 219, 219, 271, 271, 287, 287, 305, 305, 313, 313, 338, 338, 354, 354, 360, 360, 384, 384, 387, 387, 447, 447, 547, 547, 555, 555, 590, 590, 611, 611, 627, 627, 635, 635]}, "dispersion_cm-1": {"(ζ, 0, 0)": {"ζ = 0": [-68, -6, 0, 0, 0, 117, 118, 118, 121, 123, 124, 125, 127, 129, 129, 141, 147, 159, 159, 161, 169, 172, 174, 175, 184, 189, 190, 192, 197, 199, 209, 216, 226, 234, 244, 271, 278, 295, 298, 307, 314, 318, 331, 334, 334, 363, 364, 369, 370, 379, 384, 405, 425, 469, 535, 536, 563, 567, 573, 604, 605, 619, 619, 623, 627, 636], "ζ = 1/2*": [-68, -59, 54, 55, 95, 105, 105, 111, 114, 118, 120, 127, 131, 138, 139, 144, 147, 152, 153, 155, 158, 163, 171, 175, 176, 181, 189, 192, 193, 205, 211, 217, 221, 222, 272, 272, 284, 294, 295, 295, 313, 314, 335, 342, 350, 351, 365, 371, 375, 385, 385, 392, 441, 454, 544, 549, 561, 568, 568, 601, 607, 617, 618, 630, 633, 634], "ζ = 1": [-94, -76, 79, 87, 92, 95, 98, 112, 115, 118, 125, 126, 131, 131, 143, 144, 148, 149, 152, 158, 168, 170, 171, 172, 175, 175, 184, 192, 197, 201, 206, 213, 215, 240, 249, 261, 277, 290, 298, 308, 314, 322, 328, 338, 351, 353, 375, 381, 383, 385, 386, 388, 430, 451, 538, 544, 561, 574, 595, 597, 607, 620, 620, 623, 628, 641]}, "(0, ζ, 0)": {"ζ = 0": [-68, -51, 0, 0, 0, 117, 118, 118, 119, 121, 123, 125, 127, 128, 129, 135, 154, 159, 159, 161, 169, 169, 175, 179, 183, 189, 192, 197, 199, 209, 216, 217, 226, 234, 244, 271, 275, 278, 298, 308, 311, 331, 334, 334, 342, 363, 364, 369, 370, 371, 382, 401, 425, 469, 533, 537, 539, 570, 572, 604, 605, 619, 619, 627, 633, 636], "ζ = 1/2*": [-85, -59, 48, 57, 90, 100, 105, 113, 115, 118, 124, 126, 131, 133, 138, 140, 145, 146, 158, 163, 165, 170, 173, 177, 179, 183, 187, 196, 207, 208, 208, 212, 214, 235, 242, 275, 277, 289, 300, 307, 307, 323, 338, 339, 347, 349, 362, 372, 379, 381, 387, 394, 427, 462, 538, 543, 550, 569, 581, 600, 604, 617, 620, 627, 632, 640], "ζ = 1": [-94, -76, 79, 87, 92, 95, 98, 112, 115, 118, 125, 126, 131, 131, 143, 144, 148, 149, 152, 158, 168, 170, 171, 172, 175, 175, 184, 192, 197, 201, 206, 213, 215, 240, 249, 261, 277, 290, 298, 308, 314, 322, 328, 338, 351, 353, 375, 381, 383, 385, 386, 388, 430, 451, 538, 544, 561, 574, 595, 597, 607, 620, 620, 623, 628, 641]}, "(0, 0, ζ)": {"ζ = 0": [-68, 0, 0, 0, 51, 117, 118, 118, 120, 123, 124, 125, 127, 129, 129, 137, 147, 159, 159, 161, 169, 172, 175, 177, 184, 189, 192, 197, 199, 201, 209, 216, 226, 234, 244, 274, 277, 287, 298, 307, 314, 327, 331, 334, 334, 363, 364, 369, 370, 379, 384, 402, 425, 469, 533, 535, 553, 567, 573, 604, 605, 619, 619, 627, 631, 636], "ζ = 1/4*": [-55, 36, 39, 52, 67, 103, 110, 116, 119, 122, 123, 126, 134, 134, 138, 142, 145, 148, 152, 159, 167, 168, 174, 178, 181, 185, 189, 190, 201, 203, 208, 213, 220, 229, 257, 275, 281, 292, 301, 302, 310, 323, 334, 337, 342, 357, 357, 370, 377, 384, 386, 393, 432, 463, 537, 544, 554, 563, 576, 601, 607, 617, 622, 630, 630, 638], "ζ = 1/2": [18, 18, 72, 72, 83, 83, 111, 111, 121, 121, 128, 128, 137, 137, 138, 138, 144, 144, 149, 149, 166, 166, 173, 173, 181, 181, 187, 187, 198, 198, 214, 214, 219, 219, 271, 271, 287, 287, 305, 305, 313, 313, 338, 338, 354, 354, 360, 360, 384, 384, 387, 387, 447, 447, 547, 547, 555, 555, 590, 590, 611, 611, 627, 627, 635, 635]}}, "density_of_states": {"bin_width_cm-1": 40, "percent_of_modes": [1, 2, 9, 16, 14, 7, 4, 7, 7, 9, 1, 2, 0, 4, 5, 9, 0], "percent_imaginary": 2.7}, "mean_frequency_cm-1": null, "zero_point_energy_meV_per_atom": null, "vibrational_entropy_J_per_K_mol_atoms": null, "isochoric_heat_capacity_J_per_K_mol_atoms": null}, "ground_state": {"method": "r²SCAN+U", "program": "our DFT code", "energy_above_hull_meV_per_atom": 0, "magnetic_order": "ferromagnetic", "kind_of_order_is_decided_in_this_method": false}, "notes_on_the_results": {"notes": ["There are imaginary modes at 5 of the 6 wavevectors that were calculated. The lowest calculated mode is 94i cm⁻¹ at the zone-boundary point q = (1, 0, 0). It has 49% of its kinetic energy on O, 38% on Co and 13% on Sr. O moves furthest. So the crystal would distort at 0 K, unless zero-point motion prevents it. Heat can make such a structure stable, which harmonic phonons can't show.", "The optical frequencies at Γ are without the shift of the longitudinal modes, which takes none above the highest.", "The sums over the modes don't count as values, since they need every mode to be real. With every imaginary mode, which is 2.7% of all, taken as a real one of the same size, the sums over the zone give a mean frequency of 288 cm⁻¹, a zero-point energy of 53.5 meV per atom, and at 298 K an entropy of 24.2 and a heat capacity of 20.7 J/(K·mol of atoms). The lowest gap in the spectrum runs from 406 to 425 cm⁻¹.", "The forces are those of its calculated ferromagnetic order at 0 K.", "Its d or f orbitals are ordered, and how its modes split depends on which of their states the search found.", "The remaining notes are on the crystal's structure and ground state.", "The crystal's relaxation began in space group R-3c with 22 atoms in the primitive cell, and didn't keep that symmetry.", "The magnetic order is undecided, since the lowest states are too close to rank with confidence.", "The gap depends on the order: in r²SCAN+U and on the same k-points, another state, with opposed spins and no net moment, has a gap that is 0.17 eV wider."]}, "run_times": {"this_property": ["Our DFT code, r²SCAN+U single point, 161 runs (spin-polarised): from 19 s (22 atoms, 4×4×4 k-mesh) to 6.4 min (44 atoms, 32 k-points) on 16 vCPUs, summing to 7.7 h.", "Our DFT code, PBEsol+U single point, 4 runs (22 atoms, spin-polarised): from 13 s (16 k-points, light settings) to 33 s (32 k-points) on 4 vCPUs (AMD EPYC), summing to 79 s.", "Our DFT code, PBEsol+U search for the lowest filling of the orbitals, 2 runs (22 atoms, 12 k-points, spin-polarised, light settings): 12 s to 3.6 min each on 4 vCPUs (AMD EPYC).", "Our DFT code, PBEsol+U relaxation, 2 runs (22 atoms, spin-polarised): 21 s (32 k-points, 7 steps) and 27 s (128 k-points, 2 steps) on 16 vCPUs (AMD EPYC).", "Our DFT code, PBEsol+U single point with band energies, 3 runs (22 atoms, 128 k-points, spin-polarised): from 24 s (bands at 26 k-points) to 30 s (bands at 90 k-points) on 16 vCPUs (AMD EPYC), summing to 80 s.", "Our DFT code, PBEsol+U DFPT permittivity and Born charges with their ground state (22 atoms, 48 k-points, 6×6×6 k-mesh for the field's response in a reduced basis, spin-polarised): 5.3 min on 16 vCPUs (AMD EPYC).", "phonopy, phonon spectrum and thermal properties from given force constants (22 atoms): 18 s on 4 vCPUs (Intel Xeon).", "phonopy, phonon density of states from given force constants (22 atoms): 5 s on 4 vCPUs (Intel Xeon).", "phonopy, phonon dispersion from given force constants (22 atoms): 2 s on 4 vCPUs (AMD EPYC).", "Together these used 126 vCPU-hours."]}}